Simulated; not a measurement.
{"formula": "Li2PaIrO6", "space_group": "R-3", "property": "Bader charges", "method": {"name": "r²SCAN, with Bader's analysis of the density", "program": "our DFT code", "known_error": "In our tests on over 100 crystals, our DFT code's and VASP's mean charges of an element differed by 0.01 e in the median, and by about 0.3 e at most, in perchlorates, where our DFT code's match a calculation with all the electrons."}, "notes": ["A Bader charge is not an oxidation state: in a salt it's usually smaller, and in an alloy it also counts how the atoms share the space.", "Our own script averages the atoms' charges, and gives any maximum of the density on a bond between two like atoms of a non-metal or metalloid to those atoms.", "The values leave out spin–orbit coupling.", "The remaining notes are on the crystal's structure and ground state.", "Few compounds of Pa have been made, so a missing competing phase is likelier than usual.", "The magnetic orders were compared without spin–orbit coupling, which is strong on Ir, and can change which is lowest.", "r²SCAN can choose the wrong magnetic order, or give one to a crystal that really has none."], "caution": "The crystal's structure or ground state is in some doubt; see the notes after the results.", "structure": {"cell": {"a": 5.147, "c": 15.099}, "sites": [["Li", "6c", 0, 0, 0.2031], ["Pa", "3a", 0, 0, 0], ["Ir", "3b", 0, 0, 0.5], ["O", "18f", 0.0078, 0.3692, 0.2407]], "relaxed_in": "r²SCAN", "starting_structure": "a calculated one from the Alexandria database"}, "values": {"mean_charges_e": {"Li": 0.9, "Pa": 2.99, "Ir": 2.12, "O": -1.15}, "mean_basin_volumes_Å3": {"Li": 3.0, "Pa": 16.0, "Ir": 11.2, "O": 13.7}}, "ground_state": {"method": "r²SCAN", "program": "our DFT code", "energy_above_hull_meV_per_atom": 71, "magnetic_order": "antiferromagnetic"}, "notes_on_the_results": {"notes": ["The remaining notes are on the crystal's structure and ground state.", "In its magnetic order, a distortion strains the crystal by up to 0.7% and shifts atoms by up to 0.05 Å, which is averaged out in the structure that is given.", "Without a U, the gap in r²SCAN of a compound with moments on an open d shell can be several times too narrow."]}, "run_times": {"this_property": ["Our DFT code, r²SCAN single point with Bader charges (20 atoms, 256 k-points, spin-polarised): 21 s on 16 vCPUs (AMD EPYC)."]}}